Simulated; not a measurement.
{"formula": "In3AlAs4", "space_group": "P-43m", "property": "barrier to an ion's migration", "of": {"ion": "As", "charge": -3, "mechanism": "vacancy", "path": "the easiest"}, "method": {"name": "r²SCAN+rVV10 in a supercell, on paths from nudged elastic bands in the learned potential PET-MAD", "program": "The DFT code, with UPET 0.3.1 and ASE 3.30 for the paths", "known_error": "Ions with a charge of over 2, whose supercells err more, weren't tested against measurements, but plain r²SCAN missed 15 measured barriers of other vacancies by 0.12 eV on average."}, "caution": "Some of these results are doubtful; see the notes after them.", "structure": {"cell": {"a": 5.972}, "sites": [["In", "3c", 0, 0.5, 0.5], ["Al", "1a", 0, 0, 0], ["As", "4e", 0.2391, 0.2391, 0.2391]], "relaxed_in": "r²SCAN+rVV10", "starting_structure": "an ordered model of a disordered alloy, made by putting other elements into a structure from the Materials Project or the Crystallography Open Database and relaxing it with the learned potential PET-OMat"}, "values": {"barrier_eV": null}, "ground_state": {"method": "r²SCAN+rVV10", "program": "dft", "energy_above_hull_meV_per_atom": 8, "magnetic_order": "none"}, "notes_on_the_results": {"notes": ["No barrier is given, since with the charge of As as a simple ion, the vacancy's supercell has no gap left, so either that isn't its charge or the supercell is too small.", "The search ran in the learned potential PET-MAD, in a supercell of 64 atoms that repeats every 11.9 Å, with the crystal's lattice held. The vacancy is made by removing As³⁻, against a uniform background charge. A real vacancy may take a lower charge than that.", "Energies are counted from the vacancy's lowest form, and the potential's values, in the same supercell, are in brackets. Those come from structures that the potential relaxed and DFT didn't. The hop calculated in r²SCAN+rVV10 is one of 4.23 Å along ⟨110⟩, with its saddle at 1.44 eV (2.58).", "The potential's own energies, on structures that it relaxed and DFT didn't, give 2.58 eV in this supercell. Taken as they stand, DFT's give a path in all three directions at 1.44 eV. That figure fails a check, so it may be far off, and doesn't count as a value.", "In the supercell the potential has 2.72 eV for the saddle that limits its own easiest path, and on the same structures, with no atom moved, a second potential, PET-OMat, has 2.54 eV.", "The remaining notes are on the crystal's structure and ground state.", "At its size, the gap in r²SCAN+rVV10 is typically 20 to 40% too narrow, by our tests, and can be under half the real one."]}, "run_times": {"this_property": ["The learned potential PET-MAD, relaxations and nudged elastic bands for a vacancy's hops (63 atoms, at least 4 paths, minima and saddles relaxed again with 255 atoms): 6.0 min on 16 vCPUs (Intel Xeon).", "The learned potential PET-MAD, finite-difference Hessian to precondition DFT's steps, 2 runs (63 atoms): 42 s each on 4 vCPUs (Intel Xeon).", "r²SCAN+rVV10 single point, 2 runs (63 atoms, 4 k-points, charged cell): 41 to 44 s each on 4 vCPUs (AMD EPYC).", "r²SCAN+rVV10 single point, 8 runs (63 atoms, 4 k-points, charged cell): 16 to 29 s each on 16 vCPUs (AMD EPYC), summing to 3.1 min.", "Together these used 2.6 vCPU-hours."]}}